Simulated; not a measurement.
{"formula": "Ba2CuF7", "space_group": "C2/c", "property": "lattice thermal conductivity", "of": {"temperature_K": 300}, "method": {"name": "harmonic phonons by finite displacements in r²SCAN", "program": "Our DFT code for the forces and phonopy 4.13 for the interpolation, with our own scripts for the force constants and sums", "known_error": "In our tests of r²SCAN, 11 of 136 crystals with a measured structure had an imaginary mode, and in 7 crystals whose lowest mode was at 20i to 73i cm⁻¹, VASP's lay within 9 cm⁻¹ of it."}, "notes": ["Wavevectors q are in the reciprocal axes of the conventional cell.", "The remaining notes are on the crystal's structure and ground state.", "In our tests on oxides and fluorides of Cu or Ag that is beyond divalent, the gap in r²SCAN was typically 45 to 65% narrower than HSE06's, which may itself be too wide."], "structure": {"cell": {"a": 12.308, "b": 8.178, "c": 8.421, "beta": 131.87}, "sites": [["Ba", "8f", 0.1698, 0.0886, 0.0845], ["Cu", "4e", 0, 0.3724, 0.25], ["F", "4e", 0, 0.1081, 0.25], ["F", "8f", 0.0814, 0.3783, 0.14], ["F", "8f", 0.1308, 0.1762, 0.7474], ["F", "8f", 0.1779, 0.3977, 0.4998]], "relaxed_in": "r²SCAN", "starting_structure": "a calculated one from the Alexandria database"}, "values": {"conductivity_W_per_m_K": null}, "ground_state": {"method": "r²SCAN", "program": "our DFT code", "energy_above_hull_meV_per_atom": 121, "magnetic_order": "none"}, "notes_on_the_results": {"notes": ["No conductivity was calculated, since the Boltzmann equation needs every phonon to be real.", "There are imaginary modes at 2 of the 6 wavevectors that were calculated. The lowest calculated mode is 18i cm⁻¹ at q = (1/2, 1/2, 0). It has 69% of its kinetic energy on F and 29% on Ba. F moves furthest. So the crystal would probably distort at 0 K, unless zero-point motion prevents it. Heat can make such a structure stable, which harmonic phonons can't show. The interpolation between the waves goes down to 39i cm⁻¹, which may be its own error."]}, "run_times": {"this_property": ["Our DFT code, r²SCAN single point, 139 runs: from 12 s (20 atoms, 96 k-points) to 2.0 min (40 atoms, 48 k-points) on 16 vCPUs, summing to 70 min.", "Our DFT code, r²SCAN DFPT permittivity and Born charges with their ground state (20 atoms, 72 k-points, further k-points of its own for the field's response): 22 s on 16 vCPUs (AMD EPYC).", "phonopy, phonon spectrum and thermal properties from given force constants (20 atoms): 7 s on 4 vCPUs (AMD EPYC).", "phonopy, phonon density of states from given force constants (20 atoms): 4 s on 4 vCPUs (AMD EPYC).", "Together these used 19 vCPU-hours."]}}